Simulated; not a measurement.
{"formula": "Sr3Pd2Au", "space_group": "Cmmm", "property": "optical response and colour of a metal", "method": {"name": "r²SCAN", "program": "dft", "known_error": "In our tests on 21 metals, its reflectance near 633 nm missed the measured one by 4 percentage points in the median, but by 19 to 28 in copper, TiN and AuAl₂, and in an earlier test by 38 in VN."}, "notes": ["The spectrum is that of independent particles, without local fields or spin–orbit coupling. The free electrons' damping isn't calculated, but taken as 0.1 eV. The transitions between bands are smeared by 0.1 eV, and their lifetimes, which would smooth peaks and dips, are left out.", "A reflectance is a flat surface's at normal incidence, and the colour is that of its mirror reflection in daylight. They and ε are means over polarisations. The film is free-standing and has that mean ε, and the sunlight is AM1.5G. The sphere is far smaller than the wavelength, and a value for a range is a mean over photon energy.", "The lowest plasmon is taken as the first energy at which ε₁ rises through zero with an ε₂ under 2, or under 5 if that zero is sharp. The strongest peak of energy loss can lie far higher. Over 8 eV ε₁ often grazes zero, so the plasmon can be many eV wide, and another zero could have counted. Its energy hasn't been tested against measurement."], "structure": {"cell": {"a": 5.301, "b": 15.796, "c": 3.753}, "sites": [["Sr", "2a", 0, 0, 0], ["Sr", "4i", 0, 0.3298, 0], ["Pd", "4j", 0, 0.1661, 0.5], ["Au", "2c", 0.5, 0, 0.5]], "relaxed_in": "r²SCAN", "starting_structure": "a calculated one from the Alexandria database"}, "values": {"unscreened_plasma_energy_of_free_electrons_eV": 4.38, "least_unscreened_plasma_energy_over_polarisations_eV": 4.18, "polarisation_of_plasmon_and_onset": "none, as they are those of the mean ε", "lowest_plasmon_eV": 9.82, "interband_onset_eV": null, "reflectance_percent": {"450 nm": 49, "550 nm": 56, "633 nm": 57, "650 nm": 57}, "permittivity_at_633_nm": {"ε1": -5.1, "ε2": 15}, "interband_ε2": {"0.5 eV": 8.7, "0.75 eV": 17, "1 eV": 14, "1.25 eV": 19, "1.5 eV": 21, "2 eV": 14, "3 eV": 6.3, "5 eV": 4.1}, "plasmonic_quality_−ε1/ε2_at_633_nm": 0.35, "colour_CIELAB": {"L*": 79, "a*": -1, "b*": 7, "C*": 7}, "sunlight_absorbed_by_an_opaque_piece_percent": 44, "daylight_through_a_10_nm_film_percent": 36, "width_of_hyperbolic_range_eV": 0.0, "absorption_of_a_small_sphere_in_water_um2_per_um3": {"400 to 700 nm": 30, "700 to 1350 nm": 7.2}, "mean_interband_ε2_from_800_to_2500_nm": 17}, "ground_state": {"method": "r²SCAN", "program": "dft", "energy_above_hull_meV_per_atom": 64, "magnetic_order": "none"}, "notes_on_the_results": {"notes": ["The free electrons' plasma energy is 4.38 eV (4.5 along a, 4.2 along b and 4.5 along c). The mean ε₁ first rises through zero at 1.09 eV, but with an ε₂ of 15 that is too damped to count as a plasmon. The lowest zero that is sharp, or has little loss, is the plasmon at 9.82 eV.", "Up to 8 eV, the mean ε₂ of the transitions between bands has local peaks of 24 at 1.4 eV and 4.5 at 5.9 eV. It is already over 1 at 0.3 eV, the lowest energy that is looked at, so no onset is given. A clear window, in which it stays under 1 just above the plasmon, is looked for only where the plasmon lies under 5 eV.", "At 633 nm, depending on the polarisation, it reflects 57% along a, 58% along b and 55% along c, a contrast of 3 points.", "Between 0.5 and 5 eV, a small sphere of it in water absorbs with its most prominent peak at 3.93 eV, where its cross-section for each volume is 79 μm² per μm³ and ε is −1.4 + 3.5i for the polarisation that absorbs most. The sphere's plasmon needs ε₁ near −3.5 and a small ε₂.", "From 1.00 eV to 1.45 eV, ε₁ is negative for one polarisation and positive for another, and that is the widest of several such stretches. But to count as hyperbolic it has to be larger in size than ε₂ in both, and no such range is 0.05 eV wide. Within that stretch it comes nearest at 1.09 eV, where ε is 4.9 + 13i along a, 2.1 + 14i along b and −7.1 + 19i along c."]}, "run_times": {"this_property": ["r²SCAN single point with independent-particle optics (6 atoms, 384 k-points, 192-point k-mesh for the optics, 115 bands, k·p interpolation between the k-points): 58 s on 4 vCPUs (AMD EPYC)."]}}